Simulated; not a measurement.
{"formula": "(C4H4N2)(C6H2O4Cl2)", "space_group": "P-1", "property": "relaxed structure and formation energy", "method": {"name": "r²SCAN+rVV10", "program": "dft", "known_error": "On molecular and organic crystals with hydrogen in our tests, none with a Hubbard U, it put 14 formation energies 0.1 eV per atom below their measured enthalpies, and made volumes 5% too small, on average. Its competing phases and elements may have used any of our builds. Put on one zero, their energies agreed within 0.13 meV per atom in nine of ten, but about one magnetic run in fifty ended in another state."}, "notes": ["The hull is built from a list of measured and predicted phases of these elements, in the same method. Most of those were relaxed by a learned potential and then loosely by DFT, which in a few left the potential's cell as it was.", "The formation energy leaves out zero-point energy, which matters with so much hydrogen.", "The cohesive energy is relative to free atoms, and not to free molecules.", "An organic compound can lie far above the hull and still keep, since its bonds change only over high barriers.", "A label such as C1 counts that element's sites, in the structure's order.", "The formation energy is relative to graphite, H₂ molecules, O₂ molecules, N₂ molecules and Cl₂ molecules.", "Our list of phases has no other structure of this formula, so none was compared."], "caution": "Some of these results are doubtful; see the notes after them.", "values": {"formation_energy_eV_per_atom": -0.284, "energy_above_hull_meV_per_atom": 336, "cohesive_energy_eV_per_atom": 5.06, "band_gap_eV": 1.51, "gap_is_direct": false, "least_direct_gap_eV": 1.59, "density_g_per_cm3": 1.77, "volume_Å3_per_atom": 11.28, "magnetic_order": "none", "dimensions_of_bonding": 0, "is_polar": false, "nearest_neighbours_Å": {"H–O": 1.03, "C–H": 1.08, "C–O": 1.23, "C–N": 1.33, "C–C": 1.36, "C–Cl": 1.72}, "neighbours": {"C1 and C3": "1 O at 1.23 to 1.30 Å and 2 C at 1.36 to 1.51 Å", "C2": "2 C at 1.36 and 1.44 Å (122° apart) and 1 Cl at 1.72 Å", "C4 and C5": "1 H at 1.08 to 1.09 Å, 1 N at 1.33 Å and 1 C at 1.39 Å (N–C–C 121°)", "H1 and H3": "1 C at 1.08 to 1.09 Å", "H2": "1 O at 1.03 Å, facing 1 N at 1.64 Å (O–H···N 161°)", "O1": "1 C at 1.23 Å", "O2": "1 H at 1.03 Å and 1 C at 1.30 Å", "N": "2 C at 1.33 Å (118° apart)", "Cl": "1 C at 1.72 Å"}, "lowest_mixture_of_other_formulas": [{"formula": "NH4Cl", "space_group": "P-43m", "share_of_atoms": 0.375, "formation_energy_eV_per_atom": -0.706, "structure_is_from": "the Materials Project"}, {"formula": "C", "share_of_atoms": 0.326}, {"formula": "CO2", "space_group": "Pa-3", "share_of_atoms": 0.25, "formation_energy_eV_per_atom": -1.384, "structure_is_from": "the Materials Project"}, {"formula": "C2Cl6", "space_group": "Pnma", "share_of_atoms": 0.028, "formation_energy_eV_per_atom": -0.301, "structure_is_from": "the Materials Project"}, {"formula": "N2", "space_group": "P4_2/mnm", "share_of_atoms": 0.021, "formation_energy_eV_per_atom": -0.047, "structure_is_from": "the Materials Project"}], "energy_above_that_mixture_meV_per_atom": 336}, "measured": ["Measured at 150 K: a = 4.782 Å, b = 5.826 Å, c = 10.702 Å, α = 81.93°, β = 81.57° and γ = 76.99° (Liu et al., Chemistry of Materials, 2019; COD 4003064). The relaxed volume is 5.2% smaller. In the measured cell, the relaxed fractional coordinates put every atom but H within 0.14 Å of its measured place, and every H within 0.37 Å. A measured place of H is often rough, above all where it was found with X-rays, which hardly see H and put it too near the atom that it is bonded to.", "Measured: volume 12.06 Å³/atom (200 K, diffraction).", "Measured: volume 11.90 Å³/atom (150 K, diffraction).", "Measured: volume 12.18 Å³/atom (230 K, diffraction)."], "structure": {"cell": {"a": 4.673, "b": 5.829, "c": 10.427, "alpha": 82.28, "beta": 80.93, "gamma": 75.96}, "sites": [["C", "2i", 0.0114, 0.0587, 0.361], ["C", "2i", 0.1374, 0.1226, 0.5753], ["C", "2i", 0.1567, 0.1804, 0.4436], ["C", "2i", 0.3408, 0.6715, 0.0724], ["C", "2i", 0.4371, 0.7205, 0.9408], ["H", "2i", 0.2106, 0.8107, 0.1309], ["H", "2i", 0.3053, 0.3662, 0.2847], ["H", "2i", 0.3849, 0.8988, 0.8918], ["O", "2i", 0.0292, 0.1213, 0.2435], ["O", "2i", 0.3014, 0.337, 0.3845], ["N", "2i", 0.4046, 0.4507, 0.1311], ["Cl", "2i", 0.2996, 0.2622, 0.6701]], "relaxed_in": "r²SCAN+rVV10", "before_relaxation": {"source": "a measured one from the Crystallography Open Database", "space_group": "P-1", "cell": {"a": 4.782, "b": 5.826, "c": 10.702, "alpha": 81.93, "beta": 81.57, "gamma": 76.99}, "sites": [["C", "2i", 0.0209, 0.0493, 0.3647], ["C", "2i", 0.1362, 0.1289, 0.5707], ["C", "2i", 0.1637, 0.1751, 0.4434], ["C", "2i", 0.337, 0.6642, 0.0703], ["C", "2i", 0.4204, 0.7169, 0.9429], ["H", "2i", 0.182, 0.791, 0.122], ["H", "2i", 0.307, 0.35, 0.297], ["H", "2i", 0.358, 0.851, 0.912], ["O", "2i", 0.0461, 0.1015, 0.2498], ["O", "2i", 0.3136, 0.3285, 0.3822], ["N", "2i", 0.4147, 0.4466, 0.1282], ["Cl", "2i", 0.2956, 0.2704, 0.6618]]}}, "notes_on_the_results": {"notes": ["DFT reaches this structure both by itself and after a learned potential has taken the relaxation's first steps. No distortion of lower symmetry was looked for, except any that an order of spins or orbitals brings, so the crystal may be unstable against one.", "Its volume ends 5% smaller than in the measured structure from which it began. The calculation leaves out thermal and zero-point expansion.", "The strongest bonds, judged by their lengths, form separate C₆H₂O₄Cl₂ and C₄H₄N₂ groups, and the shortest contact between those is H–N at 1.64 Å. Between atoms other than H it is O–N at 2.63 Å.", "No moments survive from a start with parallel spins.", "The band gap is indirect, from a point near k = (0.37, −0.1, 0.52) to the zone-boundary point k = (0, 0, 0.5). The least direct gap lies at the zone-boundary point k = (0, 0, 0.5). Here k is in the reciprocal axes of the conventional cell.", "In our tests on crystals of molecules, so narrow a gap in r²SCAN+rVV10 was typically 25 to 40% narrower than HSE06's, which may itself be too narrow."]}, "run_times": {"relaxation_and_ground_state": ["The learned potential PET-MAD, first guess at the structure, which DFT may not use (24 atoms): 15 s on 4 vCPUs (Intel Xeon).", "r²SCAN+rVV10 single point, 2 runs (24 atoms, 32 k-points, spin-polarised): 8 to 13 s each on 16 vCPUs.", "r²SCAN+rVV10 relaxation, 5 runs (24 atoms): from 4 s (40 k-points, 2 steps) to 28 s (24 k-points, 10 steps) on 16 vCPUs, summing to 85 s.", "r²SCAN+rVV10 single point with band energies, 2 runs (24 atoms, 40 k-points): 11 s (bands at 38 k-points) and 22 s (bands at 156 k-points) on 16 vCPUs (Intel Xeon).", "Together these used 38 vCPU-minutes."]}}